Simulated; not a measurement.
{"step": "Al(C2H5)I* → AlI* + C2H5*", "face": "D0₂₃-ZrAl₃(110)", "about": "Part of a network of reactions for the thermal atomic layer deposition of ZrAl3 on itself. The slab was cut from the crystal at rev-vdW-DF2's lattice (a = 4.007, c = 17.296 Å), and is 8.6 Å thick, with its lowest 57% of atoms held and Al outermost. In rev-vdW-DF2 it had the lowest surface energy of 26 endings of 5 low-index faces that aren't polar, each in its smallest cell, at chemical potentials midway between those of the film's equilibria with its two neighbouring solids. In rev-vdW-DF2's tests of this slab with Cl, CO and an adatom, a finer k-mesh than the energies' moved an energy of adsorption by up to 0.03 eV (1.9%), a wider cell (where the site was the same) by 0.01 eV (0.7%), and more held layers by 0.05 eV (3.6%), where the percentages are of those energies' mean size. The film is taken to be this form of the crystal, though it may grow in another, or be amorphous.", "method": "Plane-wave PAW DFT in our DFT code. rev-vdW-DF2 made the structures and vibrations, from starts that learned potentials proposed, and r²SCAN+rVV10, optB88-vdW and RPBE are single points on those structures. optB88-vdW is close kin to rev-vdW-DF2, so their agreement shows little, and RPBE has no dispersion, so it binds large fragments too weakly. A star marks what is adsorbed. Each fragment is alone in its cell on a clean face, where a film that grows is crowded and rough. Energies are electronic, with no zero-point energy unless they say so. The slab is Al66Zr18, with its lowest 48 atoms held, in a cell of 1.47 nm² by 27.5 Å, with a dipole correction. Its k-mesh is 2×2 shifted for structures and 3×3 shifted for energies, which are extrapolated from a Gaussian smearing of 0.2 eV. Each energy had a search for lower electronic states. rev-vdW-DF2's also tested for a magnet, and the other methods have spin only where it found one. Wavenumbers are with the slab held still, so by the reduced mass the stretch of a bond to one of its atoms is too low, by up to about half where that atom is much the lighter. Reactants and products are each at their lowest found, and apart, from runs that aren't among those timed here. Atoms count as bonded within 1.22 times the sum of their covalent radii plus 0.1 Å, and hollows of different stacking aren't told apart.", "search": "The learned potential PET-MAD began 18 scans and 40 guesses with the bonds half made, and refined the lowest, which it also tried at 24 other places. Another learned potential climbed from 32 copies of the lowest tops. DFT tried 4 of the lowest paths, and a lower one may exist. Moves between sites and conformers are taken to be faster than the step. One calculator jumped between all these structures, which is the likely cause of any warning on its trajectory's energy.", "known_errors": ["Against 15 barriers of small molecules on Ru, Rh, Ir and NiAl, derived from measurements (three are those of functionals that match molecular beams, one of them RPBE), the mean absolute error was 0.41 eV (46% of the mean size) in rev-vdW-DF2, 0.50 (55%) in r²SCAN+rVV10, 0.35 (39%) in optB88-vdW and 0.16 (18%) in RPBE. On average rev-vdW-DF2 put the 7 from the gas 0.56 eV (77%) too low, the 5 splittings on the surface 0.29 eV (31%) too low and the 3 recombinations 0.28 eV (22%) too high. In rev-vdW-DF2, 29 differences between them of over 0.2 eV (0.87 on average) were 58% off, and 86% had the right sign. So rev-vdW-DF2 missed our pass mark (0.2 eV and 25%, with differences under 50% off and 85% right in sign). RPBE met it. Trends between faces are barely tested. No measured case had a halogen, a precursor or a large ligand, or was on Mo or a silicide.", "In all 26 whole reactions that were checked against tabulated enthalpies (of metal halides, carbonyls and RuO₄), all four methods put the way from the gaseous precursor to the film too far uphill, by a mean 1.6 to 1.9 eV a molecule (47% to 57% of the mean size). Their spread doesn't show this error, and how it's shared among the steps is unknown.", "A random 162 steps were searched again on PET-MAD alone, about three times as hard and from another seed. In rev-vdW-DF2 its top was over 0.1 eV lower (about 14% of a typical barrier) in 24, and that much higher in 11. Only 10 of the lower ones were converged saddles that lead to the products, and those were at most 0.5 eV lower.", "As a test of the program alone, VASP made r²SCAN+rVV10 single points on the same structures for 1099 steps of smaller fragments without spin. Its barriers differed from our DFT code's by a mean 0.004 eV (0.6% of their mean size), and by at most 0.03."], "outcome": "The top is a saddle that was converged on DFT's forces, with a negative curvature along its mode. DFT relaxations from its two sides gave the structures before and after it. Those could stop at 0.05 eV/Å, so either may be a shelf and no true minimum.", "top_above_the_reactants_eV": {"rev-vdW-DF2": 0.45, "r²SCAN+rVV10": 0.45, "optB88-vdW": 0.46, "RPBE": 0.49, "range": "0.04 eV, 9% of their mean size (0.01 eV without RPBE)"}, "reaction_energy_eV": {"rev-vdW-DF2": 0.41, "r²SCAN+rVV10": 0.4, "optB88-vdW": 0.39, "RPBE": 0.33, "range": "0.08 eV, 21% of their mean size (0.02 eV without RPBE)", "signs": "agree"}, "rates": {"about": "By transition-state theory, at kT/h over the highest in free energy of the top and the two sides, with no tunnelling, diffusion or count of equivalent paths. Where two fragments meet, a constant is per site, and is to be multiplied by both coverages. The adsorbate's atoms vibrate harmonically on a rigid slab, with imaginary modes and those under 50 cm⁻¹ raised to that, which understates the entropy of what is loosely bound.", "°C": [200, 300, 400], "forward": {"rev-vdW-DF2_zero_point_change_to_the_top_eV": -0.03, "rev-vdW-DF2_prefactor_over_the_top_at_300_°C_per_s": "1.3e+12", "log10_rate_constant_per_s": {"rev-vdW-DF2": [7.5, 8.3, 8.9], "r²SCAN+rVV10": [7.5, 8.4, 8.9], "optB88-vdW": [7.5, 8.3, 8.9], "RPBE": [7.1, 8.0, 8.6], "range": [0.4, 0.4, 0.3], "range_without_RPBE": [0.0, 0.1, 0.0]}}, "backward": {"rev-vdW-DF2_zero_point_change_to_the_top_eV": -0.02, "rev-vdW-DF2_prefactor_over_the_top_at_300_°C_per_s": "1.2e+12", "log10_rate_constant_per_s": {"rev-vdW-DF2": [11.8, 11.8, 11.9], "r²SCAN+rVV10": [11.6, 11.7, 11.8], "optB88-vdW": [11.5, 11.6, 11.7], "RPBE": [10.5, 10.8, 11.0], "range": [1.3, 1.0, 0.9], "range_without_RPBE": [0.3, 0.2, 0.2]}}}, "in_rev-vdW-DF2": {"apart": {"Al(C2H5)I*": "Al to 4 Al and 1 Zr; I to 1 Al", "AlI*": "Al to 5 Al", "C2H5*": "C to 1 Al"}, "along_the_path": {"before": {"eV_against_the_top_on_the_structures_mesh": -0.39, "parting_Al1–C2_Å": 1.99, "bonded": "Al to 4 Al and 1 Zr; I to 1 Al"}, "top": {"eV_against_the_top_on_the_structures_mesh": 0.0, "parting_Al1–C2_Å": 2.51, "bonded": "Al to 4 Al and 1 Zr; C to 1 Al"}, "after": {"eV_against_the_top_on_the_structures_mesh": -0.1, "parting_Al1–C2_Å": 3.46, "bonded": "Al to 4 Al and 1 Zr; C to 1 Al"}}, "at_the_top": {"bonds_to_the_slab_Å": {"Al1–Zr(s)": [2.68], "Al1–Al(s)": [2.69, 2.93, 2.99, 3.13], "C2–Al(s)": [2.11]}, "own_bonds_Å": {"Al1–C2": 2.51, "C2–H3": 1.11, "C2–H4": 1.11, "C2–C5": 1.53, "C5–H6": 1.1, "C5–H7": 1.1, "C5–H8": 1.1, "Al1–I9": 2.54}, "bader_charge_e": -0.83, "bader_charges_e": {"Al1": 0.66, "C2": -0.76, "H3": 0.01, "H4": -0.04, "C5": 0.02, "H6": 0.0, "H7": -0.03, "H8": -0.0, "I9": -0.7}, "work_function_eV": {"clean": 4.21, "with_it": 4.24}, "d_band_centre_of_the_bonded_atoms_when_clean_eV": 1.24, "largest_move_of_a_slab_atom_Å": 0.22, "wavenumbers_cm-1": "61i 15 38 69 82 101 123 155 202 231 374 390 488 855 927 976 1151 1186 1366 1385 1427 1438 2835 2893 2907 2963 2994", "structure_Å": "Al1 0.00 0.00 1.18; C2 2.23 -0.34 2.28; H3 3.25 0.07 2.40; H4 1.63 0.48 2.74; C5 2.08 -1.62 3.10; H6 2.21 -1.44 4.18; H7 1.08 -2.09 2.98; H8 2.81 -2.38 2.78; I9 -1.43 0.24 3.27; Zr(s) -0.09 -0.12 -1.50; Al(s) 2.42 -0.64 0.20; Al(s) 0.40 -2.65 -0.01; Al(s) -2.72 0.43 -0.31; Al(s) -0.68 2.50 -0.31"}}, "run_times": ["a search for a fragment's poses with the learned potential PET-MAD (93 atoms): 772 s on 16 vCPUs (AMD EPYC).", "a search for a step's saddles with the learned potential PET-MAD (93 atoms): 1,207 s on 16 vCPUs (AMD EPYC).", "rev-vdW-DF2 search for a saddle and its ends in our DFT code, with the learned potential PET-MAD choosing the steps, 2 runs (93 atoms): 899 to 1,988 s each on 16 vCPUs (Intel Xeon).", "rev-vdW-DF2 relaxation of a slab in our DFT code (84 atoms): 34 s on 16 vCPUs (Intel Xeon).", "rev-vdW-DF2 single point on a slab in our DFT code, with a search for lower electronic states, 3 runs (84 to 93 atoms): 20 to 826 s each on 16 vCPUs (AMD EPYC, Intel Xeon).", "r²SCAN+rVV10 single point on a slab in our DFT code, with a search for lower electronic states, 2 runs (84 to 93 atoms): 112 to 491 s each on 16 vCPUs (AMD EPYC, Intel Xeon).", "optB88-vdW single point on a slab in our DFT code, with a search for lower electronic states, 2 runs (84 to 93 atoms): 54 to 71 s each on 16 vCPUs (AMD EPYC).", "RPBE single point on a slab in our DFT code, with a search for lower electronic states, 2 runs (84 to 93 atoms): 30 to 55 s each on 16 vCPUs (AMD EPYC, Intel Xeon).", "searches for saddles and their ends with a learned potential, and not DFT (93 atoms): 45 s on one shared H100.", "rev-vdW-DF2 force constants of an adsorbate by finite differences in our DFT code, 2 runs (93 atoms): 548 to 1,080 s each on 16 vCPUs (AMD EPYC, Intel Xeon)."]}